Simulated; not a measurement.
{"formula": "AgScPaS4", "space_group": "Imma", "property": "relaxed structure and formation energy", "method": {"name": "r²SCAN", "program": "dft", "known_error": "On compounds of Pa to Cm in our tests, with or without rVV10, it missed over 50 measured formation enthalpies by 0.07 to 0.08 eV per atom and 147 volumes by 2.2% on average. Its competing phases and elements may have used any of our builds. Put on one zero, their energies agreed within 0.13 meV per atom in nine of ten, but about one magnetic run in fifty ended in another state."}, "notes": ["A learned potential took the relaxation's first steps, and DFT finished it. No distortion of lower symmetry was looked for, except any that an order of spins or orbitals brings, so the crystal may be unstable against one.", "The values with spin–orbit coupling rest on a further run, with no atom moved and the spins started along c. All the others leave it out. With Pa to Cm we haven't tested the coupling's effect on the formation energy against measurement, and it can differ much between functionals and between programs.", "The hull is built from a list of measured and predicted phases of these elements, in the same method. Most of those were relaxed by a learned potential and then loosely by DFT, which in a few left the potential's cell as it was.", "In our tests the cohesive energies of 22 transition metals missed by 0.4 eV per atom on average, and a compound carries its elements' errors in proportion.", "In our tests the cohesive energies of Th to Cm missed by up to 1 eV per atom.", "A label such as S1 counts that element's sites, in the structure's order.", "Our list of phases has no other structure of this formula, so none was compared.", "Few compounds of Pa have been made, so a missing competing phase is likelier than usual.", "A partly filled 5f shell has several states in r²SCAN, and a calculation can end in one that is up to 0.1 eV per atom above the lowest, with another gap and another ranking of the magnetic orders.", "The moments on protactinium are the spins alone, without the orbital moment, which opposes the spin and is usually as large or larger. The real moments on protactinium, and their order, may be quite different, or they may vanish.", "Protactinium has no stable isotope, so this crystal is radioactive.", "Its gap is called direct or indirect in the zone of the magnetic cell, which is twice as large as the crystal's primitive cell and folds its bands. r²SCAN puts the filled 5f levels of protactinium too high and the empty ones too low, so the real gap may be much wider than r²SCAN's.", "Its band edges weren't searched for again with spin–orbit coupling, so its gap with that may be too wide. Its two gaps alone don't show whether spin–orbit coupling has inverted the bands.", "With spin–orbit coupling a gap in r²SCAN is usually too narrow, unless the bands are inverted, so it needn't be nearer the real one than the gap without.", "r²SCAN can choose the wrong magnetic order, or give one to a crystal that really has none."], "caution": "Some of these results are doubtful; see the notes after them.", "structure": {"cell": {"a": 7.572, "b": 8.148, "c": 10.929}, "sites": [["Ag", "4e", 0, 0.25, 0.6477], ["Sc", "4c", 0.25, 0.25, 0.25], ["Pa", "4a", 0, 0, 0], ["S", "8h", 0, 0.0309, 0.2481], ["S", "8i", 0.2419, 0.25, 0.0115]], "relaxed_in": "r²SCAN", "before_relaxation": {"source": "a calculated one from the Alexandria database", "space_group": "Imma", "cell": {"a": 7.605, "b": 8.098, "c": 10.873}, "sites": [["Ag", "4e", 0, 0.25, 0.6443], ["Sc", "4c", 0.25, 0.25, 0.25], ["Pa", "4a", 0, 0, 0], ["S", "8h", 0, 0.0293, 0.2469], ["S", "8i", 0.2376, 0.25, 0.0099]]}}, "values": {"formation_energy_eV_per_atom": -1.631, "energy_above_hull_meV_per_atom": 37, "cohesive_energy_eV_per_atom": 5.22, "band_gap_eV": 0.17, "gap_is_direct": false, "least_direct_gap_eV": 0.2, "density_g_per_cm3": 5.04, "volume_Å3_per_atom": 24.08, "magnetic_order": "antiferromagnetic", "kind_of_order_is_decided_in_this_method": false, "net_moment_μB_per_formula_unit": 0.0, "formation_energy_with_spin_orbit_eV_per_atom": -1.629, "band_gap_with_spin_orbit_eV": 0.06, "dimensions_of_bonding": 3, "is_polar": false, "nearest_neighbours_Å": {"Ag–S": 2.56, "Sc–S": 2.6, "Pa–S": 2.72}, "neighbours": {"Ag": "4 S (2 at 2.56 and 2 at 2.62 Å) [AgS₄ tetrahedron, angles 97 to 127°]", "Sc": "6 S (4 at 2.60 and 2 at 2.61 Å) [ScS₆ octahedron, angles 87 to 93°]", "Pa": "6 S (2 at 2.72 and 4 at 2.74 Å) [PaS₆ octahedron, angles 83 to 97°]", "S1": "1 Ag at 2.56 Å, 2 Sc at 2.60 Å and 1 Pa at 2.72 Å", "S2": "1 Sc at 2.61 Å, 1 Ag at 2.62 Å and 2 Pa at 2.74 Å"}, "shortest_distances_of_other_pairs_Å": {"Sc–Sc": 3.79, "Sc–Pa": 3.9}, "lowest_mixture_of_other_formulas": [{"formula": "Pa2S5", "space_group": "C2/c", "share_of_atoms": 0.5, "formation_energy_eV_per_atom": -1.766, "structure_is_from": "Alexandria"}, {"formula": "Sc2S3", "space_group": "Fddd", "share_of_atoms": 0.357, "formation_energy_eV_per_atom": -2.197, "structure_is_from": "the Materials Project"}, {"formula": "Ag", "share_of_atoms": 0.143}], "energy_above_that_mixture_meV_per_atom": 37}, "notes_on_the_results": {"notes": ["Through its 4 S, Ag shares corners with 6 Sc and 6 Pa. Through its 6 S, Sc shares edges with 2 Sc and 4 Pa, and corners with 6 Ag. Through its 6 S, Pa shares edges with 4 Sc and 2 Pa, and corners with 6 Ag.", "The formation energy is relative to fcc Ag, hcp Sc (ferromagnetic in r²SCAN, unlike the real metal; the moments lower that metal by about 40 meV per Sc atom), tetragonal Pa and orthorhombic S₈.", "The magnetic order is undecided, since the lowest states are too close to rank with confidence."]}, "run_times": {"relaxation_and_ground_state": ["The learned potential PET-MAD, first guess at the structure, which DFT may not use (14 atoms): 12 s on 4 vCPUs (AMD EPYC).", "r²SCAN single point, 2 runs (14 atoms): 21 s (144 k-points, light settings) and 33 s (3×3×3 k-mesh, spin-polarised) on 4 vCPUs (Intel Xeon).", "r²SCAN single point, 11 runs (spin-polarised): from 22 s (14 atoms, 144 k-points, light settings) to 74 s (28 atoms, 144 k-points) on 16 vCPUs (Intel Xeon), summing to 8.0 min.", "r²SCAN relaxation (14 atoms, 5×5×5 k-mesh, spin-polarised, 7 steps): 20 s on 16 vCPUs (AMD EPYC).", "r²SCAN single point with band energies, 3 runs (28 atoms, spin-polarised): from 29 s (24 k-points, bands at 14 k-points) to 94 s (144 k-points, bands at 20 k-points) on 16 vCPUs, summing to 3.2 min.", "r²SCAN+SOC single point with band energies (28 atoms, 24 k-points, bands at 14 k-points): 2.4 min on 16 vCPUs (Intel Xeon).", "Together these used 3.8 vCPU-hours."]}}